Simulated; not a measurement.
{"title": "A matched pair for the selective deposition of Mo: MoF₆, with hexyne as the inhibitor, on Mo(110) and on Al₂O₃", "precursor": "MoF₆ [molybdenum hexafluoride]", "inhibitor": "hexyne [3-hexyne]", "co-reactant": "H₂ [hydrogen]", "series": ["Selective deposition: MoF₆ [molybdenum hexafluoride], after each inhibitor, on two surfaces. The first is bare Mo(110), and the second is amorphous Al₂O₃ with 7.2 OH per nm²"], "method": "Plane-wave PAW DFT, on periodic slabs. Learned potentials quenched any glass and proposed the poses and paths, and r²SCAN+rVV10 refined the lowest, so it gives the structures, bond lengths and charges. The other functionals' energies are single points on those structures, with hybrids only where the slab has a gap. A lower pose or path may exist, and only a few sorts of first reaction were searched. On a layer those were up to three sorts at what is left of the surface, and one attack on the inhibitor.", "known_errors": "Such calculations failed our test of whether they predict a measured selectivity. A kinetic rule, which we fixed beforehand, turned their energies into a call of growth on one surface, on the other, or with no selectivity. It was right for 22 of 50 published cases (44%), where always saying “no selectivity” is right for 25. Of the 25 selective cases it got 6 and had 3 backwards, and it called 9 of the other 25 selective. Where all the functionals agreed it was right for 19 of 38. On 24 further cases it got 11, as does that same guess. This tests the slabs, the energies and that rule together, and says nothing of any one energy's accuracy. The simpler comparisons of rates that are given here weren't tested themselves, and neither they nor the methods' agreement should be read as a forecast of whether or where a film grows. Each surface is one small, ideal patch, which is taken to stay as it is. A rate is that of the most reactive site that was found, however scarce, so a face with few such sites can seem as reactive as one with many. Steps, grain boundaries, dirt, later reactions, the precursor's decomposition in the gas and the growth of nuclei are left out, so a ratio of first steps' rates isn't a film's selectivity. This method's transition states missed our check against measurements: r²SCAN+rVV10 put 18 of 19, mostly of small molecules on silicon and metals, lower against the gas than experiments do, and was off by 0.38 eV on average (76% of their mean size, or 3.7 decades in a rate at 250 °C), and rev-vdW-DF2 by 0.30 eV (59%). A second check judged r²SCAN+rVV10's mean errors by pass marks that we fixed beforehand. Its measurements are mostly of small molecules, and its desorptions mostly of weakly bound ones, near 200 K. The 55 free-energy barriers to desorption from metals were 22% off, mostly too high, which passes, but is no better than guessing one value for all (rev-vdW-DF2 was 30% off, mostly too low, and misses). Without Au and Ag r²SCAN+rVV10's error is 32%, which would miss. The 31 on bare oxides and graphite were 18% off, which passes (rev-vdW-DF2 was 29% off, and misses). The 20 prefactors of desorption were 1.5 decades off, mostly too high, which only just passes, but is no better than guessing one value for all. The 16 free-energy barriers to a first reaction on metals were 26% off, mostly too low, which misses (rev-vdW-DF2 was 26% off, mostly too low, and misses). The 14 free-energy barriers to a layer's decomposition on metals were 51% off, mostly too high, which misses, and is no better than guessing one value for all (rev-vdW-DF2 was 50% off, and misses). The worst was four times too high, in a perfect layer that left its fragments no free site, and 3 more layers gave no value. The 10 chances that a precursor reacts at a collision were 4.2 decades off, too high in 8, which misses, and is no better than guessing one value for all (rev-vdW-DF2 was 4.0 decades off, too high in 8, and misses). About half of those references are our estimates from the dose that saturates a face, whereas the calculation is for its best site. The 12 chances that H₂ or CH₄ reacts at a collision with a metal were 1.6 decades off, too high in 12, which passes (rev-vdW-DF2 was 1.0 decades off, too high in 10, and passes). The 43 full layers' densities were 27% off, which misses. On metals the outcome was right for 42 of 43 molecules that react on heating, and 18 of 27 that leave whole, which misses. Another 5 of its slowest cases hadn't ended. No rate was checked for a precursor of Mo, Ru or Hf, on a native oxide, or for any precursor on a layer. The Al₂O₃ slab isn't in its lowest form. The values here count from the slab as it was prepared, unless they say otherwise.", "definitions": "Energies are electronic ones, in eV, with no zero-point term. A binding energy, a top and a reaction energy count from the surface and the molecule apart, and are negative where they lie lower. A reaction's top is its highest saddle, or what stands in for one, and its products may lie higher still. Its barrier is that top above the whole molecule's bound state, as it's given. No barrier was searched between that state and the gas or a path's start, so the desorption barrier is taken as the binding's size. A reaction's values are those of the site where its path was followed, and its product may lie lower at another. A table of the fastest reaction's rates takes each method's own fastest at each temperature. But on a layer each reaction's way in from the gas was followed too, and gives the top where it's the harder step. A layer's loss counts from the intact layer, with any co-reactant apart. It's that of one of the better-held molecules, so a weaker one may go sooner, and the last ones later. A method that has no value for it is given r²SCAN+rVV10's in the fates. Those and the uptakes are a freshly dosed layer's, before any co-reactant. A star marks what is bound to the surface, and ·H a molecule or ligand that has taken up a hydrogen.", "rates": {"about": "Rates are by transition-state theory, from each named method's energies on r²SCAN+rVV10's structures, with a value for each temperature. The spread is the range of the methods' logarithms. rev-vdW-DF2 and optB88-vdW are close kin, so their agreement shows little. Gases are ideal, with their translation, rigid rotation, symmetry number and spin. Calculated vibrations are r²SCAN+rVV10's harmonic ones, of the whole molecule and of the surface's light atoms that it engages. A small imaginary one counts as real, and any under 50 cm⁻¹ is raised to that. Vibrations from the clean face are r²SCAN+rVV10's harmonic ones for the same sort of state without the inhibitor, so they leave out any entropy that crowding takes. Estimated vibrations come from a rule of ours, which turns a gas's rigid motions into soft vibrations and is fitted to calculated ones, so their prefactors are only typical ones. On 919 calculated states, most of them outside that fit, it misses the free energy's thermal part by 12% on average (about 13-fold in a rate at 280 °C), and by far more with bulky ligands, so it's shifted to match a like calculated state where there is one. Every site is taken to cover 0.2 nm², to match the calculated one, to ignore its neighbours and to trap each molecule that strikes it while it's empty. Desorption follows from that by detailed balance. “At once” marks a constant over kT/h, about 10¹³ s⁻¹, where this theory fails and no spread is given. A reaction's rate is how fast an unreacted site is converted for good, if that were its only reaction. A product can fall back until its by-product leaves, or until a further step uses it up, which is assumed to take a second. Only the time that a site spends unreacted is counted, unless a reaction's note says otherwise, so a rate can exceed that step's. A reaction with no barrier, whose product lies below the bound molecule, is taken straight from the gas, with no wait as that molecule, so its rate is an upper limit. A layer's group that leaves as a molecule counts as lost only once it's in the gas. An H atom that splits off an arriving molecule on a metal is assumed not to return. The rate includes the wait for a molecule, so it can't exceed the collisions, and methods that all reach that limit may still differ on the barrier. Tunnelling, other conformers and a weakly bound molecule's free gliding are left out, so the spread isn't the whole error. These are single steps on an ideal face, and not rates of growth.", "celsius": [250, 400, 550], "pressures_Pa": {"inhibitor": 100, "co-reactant": 100}}, "surfaces": {"Mo(110)": {"is": "bare Mo(110)", "work_function_eV": {"r²SCAN+rVV10": 4.74}}, "Al₂O₃": {"is": "amorphous Al₂O₃ with 7.2 OH per nm²", "note": "This is one patch of 1.1 nm² of one glass, whose sites differ from each other and from other patches'.", "slab's_band_edges_from_the_vacuum_eV": {"r²SCAN+rVV10": {"highest_filled": -6.72, "lowest_empty": -2.14}, "HSE06-D3(BJ)": {"highest_filled": -7.6, "lowest_empty": -1.92}}}}, "precursor_on_the_clean_surfaces": {"Mo(110)": {"cell": "1.12 nm², 64 atoms before the gas, 3×3 k-points and 570 eV", "whole_molecule": {"shortest_distances_Å": {"its F to the face's Mo": 2.07, "its Mo to the face's Mo": 3.21}, "its_most_stretched_bond": "Mo–F, by 13%", "bader_charge_of_the_bound_molecule_e": -1.64, "binding_energy_eV": {"r²SCAN+rVV10": -3.39, "rev-vdW-DF2": -2.59, "optB88-vdW": -2.79, "spread": "0.80 eV (24%)"}, "vibrations": "calculated", "desorption": {"log10_prefactor_per_second_at_400_C": 15.7, "log10_rate_constant_per_second": {"r²SCAN+rVV10": [-15.9, -8.8, -4.3], "rev-vdW-DF2": [-8.1, -2.8, 0.6], "optB88-vdW": [-4.3, -0.7]}}}, "fastest_reaction_by_r²SCAN+rVV10_at_400_C": {"equation": "MoF₆ → MoF₄* + F* + F*", "doubts": ["Some of these results are doubtful; see the notes after them."], "sort": "a reaction in which its Mo–F bond parts", "bader_charge_of_the_gas's_atoms_at_its_end_e": -3.02, "reaction_energy_eV": {"r²SCAN+rVV10": -6.16, "rev-vdW-DF2": -5.26, "optB88-vdW": -5.4, "spread": "0.90 eV (15%)"}, "vibrations": "calculated", "notes_on_the_results": {"doubts": ["No barrier was found on the path to its product, so its rate is an upper limit.", "Its reaction energy is that of a lower form of the product, to which no way was calculated."]}}, "other_reactions": [{"equation": "MoF₆ → MoF₄* + F* + F*, in which further bonds part too", "doubts": ["Some of these results are doubtful; see the notes after them."], "r²SCAN+rVV10": {"reaction_energy_eV": -6.08}, "notes_on_the_results": {"doubts": ["Bonds other than its own changed too, and the energies include that.", "Its reaction energy is that of a lower form of the product, to which no way was calculated."]}}]}}, "inhibitor_on_the_clean_surfaces": {"Mo(110)": {"cell": "1.12 nm², 64 atoms before the gas, 3×3 k-points and 510 eV", "whole_molecule": {"shortest_distances_Å": {"its C to the face's Mo": 2.14}, "its_most_stretched_bond": "C–C, by 17%", "bader_charge_of_the_bound_molecule_e": -1.14, "binding_energy_eV": {"r²SCAN+rVV10": -4.51, "rev-vdW-DF2": -4.14, "optB88-vdW": -4.0, "spread": "0.51 eV (11%)"}, "vibrations": "calculated", "desorption": {"log10_prefactor_per_second_at_400_C": 18.6, "log10_rate_constant_per_second": {"r²SCAN+rVV10": [-24.5, -14.9, -8.8], "rev-vdW-DF2": [-20.9, -12.1, -6.5], "optB88-vdW": [-19.6, -11.0]}}}, "fastest_reaction_by_r²SCAN+rVV10_at_400_C": {"equation": "hexyne → C₆H₉* + H*, by C–H scission", "doubts": ["Some of these results are doubtful; see the notes after them."], "sort": "scission of one of its C–H bonds", "lengths_at_its_top_Å": {"C–H, parting": 1.64}, "bader_charge_of_the_gas's_atoms_at_its_end_e": -1.77, "reaction_energy_eV": {"r²SCAN+rVV10": -4.54, "rev-vdW-DF2": -4.16, "optB88-vdW": -4.0, "spread": "0.54 eV (12%)"}, "vibrations": "calculated", "log10_prefactor_per_second_at_400_C": 13.3, "notes_on_the_results": {"doubts": ["By r²SCAN+rVV10 at 400 °C its H could return within a second, so its rate holds only if that H is carried off.", "Its reaction energy is that of a lower form of the product, to which no way was calculated."]}}}}, "inhibitor_layers": {"Mo(110)": {"form": "a layer of C₆H₉ from hexyne, held by C–Mo bonds (hexyne → C₆H₉* + ½ H₂)", "molecules_in_the_cell": 5, "molecules_per_nm2": 3.3, "height_Å": 4.7, "bonds_to_the_face": {"C–Mo": {"for_each_molecule": 7.2, "mean_Å": 2.26}}, "share_of_the_face_hidden_from_above": 0.96, "widest_opening_from_above_Å": 0.9, "widest_opening_with_one_missing_Å": 2.6, "energy_of_adding_the_first_eV": {"r²SCAN+rVV10": -3.76, "rev-vdW-DF2": -3.53, "optB88-vdW": -3.39, "spread": "0.37 eV (10%)"}, "loss_by_H₂": {"equation": "C₆H₉* + H₂ → hexyne + H*", "doubts": ["Some of these results are doubtful; see the notes after them."], "note": "In r²SCAN+rVV10 its top is crossed far faster than this, and the rate is set by the escape of what leaves.", "reaction_energy_with_the_by_product_adsorbed_eV": {"r²SCAN+rVV10": -1.22, "rev-vdW-DF2": -1.0, "optB88-vdW": -1.0, "spread": "0.22 eV (18%)"}, "reaction_energy_with_the_by_product_in_the_gas_eV": {"r²SCAN+rVV10": 1.8, "rev-vdW-DF2": 1.67, "optB88-vdW": 1.59, "spread": "0.21 eV (12%)"}, "vibrations": "calculated", "log10_rate_per_molecule_per_second": {"r²SCAN+rVV10": [-4.3, -1.7], "rev-vdW-DF2": [-7.2, -3.3, -0.9], "optB88-vdW": [-6.4, -2.7, -0.4]}, "notes_on_the_results": {"doubts": ["One of its bonds parts where no saddle was located, so its saddle is that of another stage.", "Its saddle is very loose, or another motion's.", "The layer is crowded, in that its weakest molecule gains 1.1 eV less than a lone one in r²SCAN+rVV10. Any one molecule's loss can relieve that, so a fast loss may only thin the layer."]}}}, "Al₂O₃": {"no_layer": "No layer was built, since by r²SCAN+rVV10 the whole molecule leaves within a second even at 100 °C, and no reaction that was found would leave a lasting product within an hour at 1 kPa and up to 400 °C."}}, "precursor_on_a_full_layer": {"Mo(110)": {"cell": "1.54 nm², with 163 atoms in the slab and its layer, 2×2 k-points and a cutoff of 570 eV", "doubts": ["Some of these results are doubtful; see the notes after them."], "not_searched": ["No attack on the inhibitor was searched, since none of the usual sorts suits it and this precursor."], "whole_molecule": {"shortest_distances_Å": {"its F to an inhibitor's H": 2.32}, "height_of_its_Mo_above_the_undisturbed_layer's_highest_heavy_atom_Å": 2.1, "bader_charge_of_the_bound_molecule_e": -0.78, "binding_energy_eV": {"r²SCAN+rVV10": -1.5, "rev-vdW-DF2": -1.21, "optB88-vdW": -1.42, "spread": "0.29 eV (19%)"}, "vibrations": "estimated", "desorption": {"log10_prefactor_per_second_at_400_C": 15.3, "log10_rate_constant_per_second": {"r²SCAN+rVV10": [2.2, 5.2, 7.0], "rev-vdW-DF2": [5.0, 7.4, 8.8], "optB88-vdW": [3.0, 5.8, 7.5], "spread": [2.8, 2.2, 1.8]}}}, "notes_on_the_results": {"doubts": ["The whole precursor binds more strongly once it has entered between the inhibitors, which is listed as a reaction.", "The bound precursor is partly or wholly an ion, with no bond to the face or the layer. Such ions repel, so this binding holds only for about one to a cell, and doesn't show that they would fill the sites. No hybrid checked that transfer of charge, which semilocal functionals tend to overstate."]}}}, "precursor_on_a_layer_with_one_molecule_missing": {"Mo(110)": {"cell": "1.54 nm², with 148 atoms in the slab and its layer, 2×2 k-points and a cutoff of 570 eV", "not_searched": ["No further reaction was searched, since in the learned potential the precursor reacts freely with the face itself."], "whole_molecule": {"shortest_distances_Å": {"its F to the face's Mo": 2.06}, "height_of_its_Mo_above_the_undisturbed_layer's_highest_heavy_atom_Å": -0.4, "bader_charge_of_the_bound_molecule_e": -1.68, "binding_energy_eV": {"rev-vdW-DF2": -2.66, "optB88-vdW": -3.06}, "vibrations": "estimated", "desorption": {"log10_prefactor_per_second_at_400_C": 16.2, "log10_rate_constant_per_second": {"r²SCAN+rVV10": [-18.5, -10.7, -5.8], "rev-vdW-DF2": [-2.9, 0.6], "optB88-vdW": [-12.3, -5.9, -1.9]}}}, "fastest_reaction_by_r²SCAN+rVV10_at_400_C": {"equation": "MoF₆ → its products* (Mo–F parted)", "doubts": ["Some of these results are doubtful; see the notes after them."], "sort": "the reaction of a pose as DFT relaxed it", "reaction_energy_eV": {"r²SCAN+rVV10": -5.02, "rev-vdW-DF2": -4.08, "optB88-vdW": -4.33, "spread": "0.94 eV (19%)"}, "vibrations": "estimated", "notes_on_the_results": {"doubts": ["No barrier was found on the path to its product, so its rate is an upper limit.", "That nothing hinders its way from the gas is the learned potential's finding alone."]}}, "other_reactions": [{"equation": "MoF₆ → its products* (Mo–F parted)", "doubts": ["Some of these results are doubtful; see the notes after them."], "r²SCAN+rVV10": {"reaction_energy_eV": -5.02}, "notes_on_the_results": {"doubts": ["Its saddle wasn't followed down to the reactants and the products.", "Its product is a lower form that another search met, perhaps at another place, and no path to that form was searched.", "Its saddle comes from an annealed start. The first start gave only a constrained structure, which lay at about its product's level or under it. A lower saddle may exist."]}}]}}, "comparison": {"about": "These are calculated steps on ideal slabs, and no forecast of whether or where a film grows, even where the methods agree. A rule that we built on such steps called 22 of 50 published cases of selective deposition rightly (44%), where always saying “no selectivity” gets 25. What follows comes from the same states as the rates above. The precursor's uptake is how often an empty site gains it for at least a second. Where the bound molecule stays that long, every collision is assumed to count, less any that a calculated saddle before that state turns back. Otherwise it's the collisions times the chance of its likeliest reaction that leaves its central atom there. It has a range where a product can fall back or carry that atom off, or where the whole molecule, if it ignored its neighbours, would fill most sites but leaves within a second, as the further step that uses that state up takes a second or no time. Where r²SCAN+rVV10 has a by-product leave within that second, its calculated exit is the further step, and gives no range. By our own criterion the inhibitor stays where a lone molecule takes the layer's form within 100 s at 100 Pa, and then can't return to the gas within a second. A form that loses an H to a metal, or an acidic one to a bare metallic nitride's N or a metal's adsorbed O (whose hop to the metal is assumed), stays instead unless it's over 0.2 eV uphill in free energy, with that H adsorbed or gone as H₂ at 0.1 Pa, and always where we lack the H's energy. The layer is then taken to be complete, unless heat removes one of its molecules, or takes one over the top of a scission on a metal (other than a β hydrogen's), within a second, which may only thin it, and the precursor then has no rate. Nor has it where a form that wouldn't last crosses such a top, or loses one of two fragments other than H, sooner than it returns to the gas. Otherwise, where no form stays the surface is taken to be clean, though a few molecules may still break there, and where only another form does, whose layer wasn't calculated, the precursor has no rate. A layer is full by our own cut-off on what a further molecule gains, and a missing molecule's site is as it was before the inhibitor came. Further bonds, cross-links and reactions of a molecule's leftover ligands are left out, and only a few sorts of loss were searched. A form that has given off a by-product is assumed not to return, though on a hydroxylated oxide it might, by taking a neighbouring OH's proton.", "the_inhibitor's_fate": {"Mo(110)": {"note": "These leave out its decomposition, which has no calculated rate.", "r²SCAN+rVV10": ["stays unless it decomposes", "stays unless it decomposes", "stays unless it decomposes"], "rev-vdW-DF2": ["stays unless it decomposes", "stays unless it decomposes", "stays unless it decomposes"], "optB88-vdW": ["stays unless it decomposes", "stays unless it decomposes", "stays unless it decomposes"]}, "Al₂O₃": {"r²SCAN+rVV10": ["reacts too slowly to stay", "reacts too slowly to stay", "reacts too slowly to stay"], "rev-vdW-DF2": ["reacts too slowly to stay", "reacts too slowly to stay", "reacts too slowly to stay"], "optB88-vdW": ["reacts too slowly to stay", "reacts too slowly to stay", "reacts too slowly to stay"], "HSE06-D3(BJ)": ["reacts too slowly to stay", "reacts too slowly to stay", "reacts too slowly to stay"], "ωB97M-V": ["reacts too slowly to stay", "reacts too slowly to stay", "reacts too slowly to stay"]}}, "log10_of_the_precursor's_uptake_on_Mo(110)_over_that_on_Al₂O₃": {"without the inhibitor": {"r²SCAN+rVV10": [0.0, 0.0, 0.3], "rev-vdW-DF2": [1.1, 2.0, 2.7], "optB88-vdW": [0.1, 0.7, 1.5], "spread": [1.1, 2.0, 2.4]}}, "at_400_C": {"the inhibitor": "By r²SCAN+rVV10, on Mo(110) the inhibitor stays unless it decomposes, and on Al₂O₃ it reacts too slowly to stay. On Mo(110) one more molecule would still lower the free energy, by about 0.5 eV, so a real layer may be denser, and may block better. On Mo(110) no rate is given for the layer's loss by heat. The film's own surface is like Mo(110), so in this model further doses of the inhibitor would fare on the film as they do there.", "without the inhibitor": "By r²SCAN+rVV10, on Mo(110) the precursor binds by 3.4 eV and stays, and is assumed to be taken up at every collision, which is an upper limit, as any barrier on its way in is left out. On Al₂O₃ the precursor is taken up by reacting (MoF₆ → MoF₅* + F*, with one of the face's O pulled off it and onto the Mo in the product's settled form, so that the unit has no bond to the face), at very roughly 10^4 s⁻¹. On Al₂O₃ the top is approximate, so the rate is rough. On Al₂O₃ part of that reaction's way has no calculated top, so the rate may be too high. Its calculated uptake is within tenfold on the two by r²SCAN+rVV10 and optB88-vdW, but at least tenfold faster on Mo(110) by rev-vdW-DF2. It's over 1 s⁻¹ on both by all 3 methods."}}, "run_times": {"about": "Measured hours of all the calculations that this pair draws on, most of which other records share. A card is a GPU.", "programs": ["dft", "dft", "PET-MAD-S 1.6.0", "dft-python", "simple-dftd3 1.7"], "r²SCAN+rVV10": {"core_hours": 1954.44, "card_hours": 0.27}, "rev-vdW-DF2": {"core_hours": 182.28}, "optB88-vdW": {"core_hours": 191.71}, "HSE06-D3(BJ)": {"core_hours": 6.12, "card_hours": 0.07}, "ωB97M-V": {"core_hours": 14.91, "card_hours": 0.1}, "searches, and other runs": {"core_hours": 392.53, "card_hours": 0.21}}}